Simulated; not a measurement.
{"property": "capture of carriers at a defect's level", "host": "wurtzite GaN", "formula": "GaN", "space_group": "P6_3mc", "defect": "Fe on a site of Ga next to a vacancy of N", "symbol": "Fe_Ga–v_N", "level": "(+3/+2)", "method": "Every value is calculated by DFT, and not measured, in our plane-wave PAW DFT code. Each is under its method's name: the screened hybrid HSE06; DD-r²SCAN, which is r²SCAN with a share of 1/ε∞ = 0.184 of unscreened exact exchange; the middle-range hybrid HISS; or plain r²SCAN, whose gap is too narrow. The cell has 156 sites, on r²SCAN's lattice, with one mean-value k-point and smooth cutoffs centred on 480 eV (HSE06 and HISS) and 510 eV (DD-r²SCAN and r²SCAN). Each charge's start came from a search of many sites, shapes and spins in r²SCAN and HSE06, on an earlier build. HSE06 relaxed those starts. To find two states that a downhill path joins, one charge's structure is then given the other charge and relaxed. Each method relaxed both states at those spins, and followed each along the line through the minima, with closed shells kept unpolarised. Lower electronic states were searched for at both minima's structures, and not at the other points. The points take a looser SCF tolerance than the default, which moved a test's energy by under 0.2 meV. Where the carrier leaves its orbital on the defect, the difference of the two curves is extended as a straight line. Levels have Kumagai and Oba's correction (Phys. Rev. B 89, 195205), and count from that method's own band edges. The ions beyond the cell are added, as a second vibration that a point charge displaces, to the relaxation energies, Huang–Rhys factors, light, barriers and cross-sections. Cross-sections follow Alkauskas, Yan and Van de Walle (Phys. Rev. B 90, 075202), on each method's anharmonic curves. All take HSE06's electron–phonon coupling with the bands within 26 meV of the edge, uncorrected for the cell's charge, and a point charge's Sommerfeld factor at HSE06's harmonic mean mass. That analysis is by our own code. There is no spin–orbit coupling, dispersion term, vibrational entropy or narrowing of the gap by vibrations.", "lab_check": {"result": "This kind missed most of the marks that were set before it was compared with measurements. Only its levels passed. The figures are HSE06's, mostly for Si, Ge and GaN, and no gate oxide or silicon nitride was checked.", "levels": "Passed in HSE06 and DD-r²SCAN, and missed in the other two. 55 of 57 were found, and missed by 0.13 eV on average (10% of the gap), and by up to 0.67. DD-r²SCAN's missed by 0.13, HISS's by 0.18 and r²SCAN's by 0.28. Differences within a host missed by 0.14 eV, which is 90% of their mean size, though those over 0.2 eV had the right sign in 93% of pairs. The only three in oxides (Ga₂O₃ and ZnO) were all about 0.4 eV too shallow (34 to 71% of their depth). HSE06's gaps of GaN and AlN are 8% too narrow, and the other hybrids' 5 to 16% too wide. Oxides' gaps may be further off.", "relaxation_energies": "Missed. 20 were too large by 0.17 eV on average (53% of the measured mean), as an offset and not a factor, and the other hybrids' were larger still. In GaN about 0.07 eV of that comes from how the measured ones are defined. Changes within a host were good to 28%, and those over 0.1 eV had the right sign in 96% of pairs. Ten phonon energies were 37% too low, largely as they leave out the ions beyond the cell.", "light": "Missed. All 16 energies were too low, by 0.45 eV on average (17%; DD-r²SCAN's missed by 12% and HISS's by 11%) and by up to 1.3 in ZnO, though changes over 0.2 eV within a host all had the right sign. Ten widths in GaN were within 11% on average, but their order was unreliable.", "cross_sections": "Missed badly. 30 of 44 got a value. The 16 that release under three times their relaxation energy were off by a median factor of 10, and by up to 10⁵. The other 14 were off by a median factor of about 6,000, and by up to 10¹⁰ or more, nearly all too low, as were all 7 at attractive centres.", "barriers": "Missed. The cross-sections' own had a value for only 11, which missed by 0.02 eV on average, or as much as their size. Of the 16 classical barriers on the curves, 8 were under 0.1 eV, and the rest were 0.12 to 2.3 eV. So a high barrier or a small cross-section here doesn't show that the real capture is slow."}, "known_error": "A random sample, of 69 levels of 25 defects, was repeated in HSE06 in a cell about twice as large, at one k-point. In gaps over 2 eV the levels moved by 0.3% of the gap on average, the relaxation energies by 1.5% of their mean and the barriers by 5% of theirs. In narrower gaps those were 1.3%, 7% and 27%, the last mostly in a few cases. Cross-sections typically moved under twofold, but at worst by over 10⁵ (in Ge). By the later, fuller set of those repeats, about one in nine distances between the minima, and one in seven Huang–Rhys factors, moved by 10% or more. Searching 26 crossings in all coordinates changed their barriers by about 20% of their mean, and lowered 5 by over 0.1 eV. In a small cell, VASP's HSE06 repeated 172 sums of the two relaxation energies to 0.3% of their mean in the wider gaps, and to 0.5% in the narrower. In one more it ended in another electronic state, and was 55% higher. A barrier that rests on an extended curve is rough. Searching 61 defects again, with three times the random moves, found a lower state at 7 of their 183 stable charges (4%).", "definitions": "Q is the mass-weighted distance along the straight line from the higher charge's minimum (x = 0) to the lower's (x = 1). A charge's relaxation energy is its energy at the other's structure above its own minimum. Its phonon energy is from the cell's curvature along Q about that minimum, and its Huang–Rhys factor counts the phonons in its relaxation. A barrier on the curves is the least classical energy at which the two states meet, with the carrier at its band's edge. Tunnelling or a crossing off the line can make a real activation energy far lower, and a repulsive centre's field adds to it. Marcus's is (released − λ)²/4λ, for the mean relaxation energy λ, where the two are within twofold. A capture is inverted if it releases more than the final charge's relaxation energy. Light's energies are vertical ones, between the level and that band's edge. They're given where they lie in the gap and both charges keep the carrier on the defect, and don't show that it glows. A width is at half height, for a Gaussian. It takes one vibration along the line for all those in the cell, and so is narrower than they would give wherever soft and stiff ones both take part. A cross-section is for direct capture by many phonons alone, into one final structure, and is the coefficient over √(3kT/m), with the density-of-states mass. It leaves out capture through excited or hydrogen-like states, other vibrations, Auger capture and light, so a real one can be far larger. The carrier is taken to be in its band, though many oxides trap holes by themselves. A host's atom between the sites, with an empty site beside it, has sometimes just swung aside by about 1 Å, with its bonds whole. A small v is a vacancy.", "notes_with_values_in_HSE06_unless_they_name_another_method": ["Some of these results are doubtful; see the notes after them."], "band_gap_eV": {"HSE06": 3.21, "DD-r²SCAN": 3.69, "HISS": 4.06, "r²SCAN": 2.36}, "level_above_valence_band_eV": {"HSE06": 0.25, "DD-r²SCAN": 0.48, "HISS": 0.51, "r²SCAN": -0.35}, "distance_between_the_minima_u½Å": {"HSE06": 4.79, "DD-r²SCAN": 4.86, "HISS": 4.03, "r²SCAN": 5.1}, "longest_move_of_an_atom_Å": {"HSE06": 0.55, "DD-r²SCAN": 0.56, "HISS": 0.48, "r²SCAN": 0.58}, "part_of_each_relaxation_energy_from_ions_beyond_the_cell_eV": 0.14, "states": [{"charge": 3, "net_spin_μB": 5, "structure_in_HSE06": "One Fe lies 0.75 Å from a 4-fold site of Ga, with 4 N at 1.90 to 2.33 Å and 3 Ga at 2.72 Å. A 4-fold site of N is empty, 2.71 Å from the Fe.", "relaxation_is_a_rough_one_from_an_extended_curve_in": "r²SCAN", "relaxation_energy_eV": {"HSE06": 0.75, "DD-r²SCAN": 0.79, "HISS": 0.74, "r²SCAN": 0.69}, "phonon_energy_meV": {"HSE06": 19, "DD-r²SCAN": 20, "HISS": 21, "r²SCAN": 18}, "Huang_Rhys_factor": {"HSE06": 33.0, "DD-r²SCAN": 35.0, "HISS": 30.0, "r²SCAN": 32.0}}, {"charge": 2, "net_spin_μB": 4, "structure_in_HSE06": "One Fe lies on a 4-fold site of Ga, with 3 N at 1.92 Å.", "relaxation_energy_eV": {"HSE06": 1.11, "DD-r²SCAN": 1.13, "HISS": 1.21, "r²SCAN": 1.04}, "phonon_energy_meV": {"HSE06": 20, "DD-r²SCAN": 21, "HISS": 25, "r²SCAN": 19}, "Huang_Rhys_factor": {"HSE06": 49.0, "DD-r²SCAN": 50.0, "HISS": 45.0, "r²SCAN": 49.0}}], "electron_capture": {"reaction": "Fe_Ga–v_N(+3) + e⁻ → Fe_Ga–v_N(+2)", "centre": "attractive", "energy_released_eV": {"HSE06": 2.96, "DD-r²SCAN": 3.21, "HISS": 3.55, "r²SCAN": 2.71}, "barrier_rests_on_an_extended_curve_in": "HSE06, HISS and r²SCAN", "barrier_on_the_curves_eV": {"DD-r²SCAN": "not found, as too few points count"}, "Marcus's_barrier_eV": {"HSE06": 1.11, "DD-r²SCAN": 1.32, "HISS": 1.7, "r²SCAN": 0.99}, "emitted_light_eV": {"HSE06": 1.85, "DD-r²SCAN": 2.08, "HISS": 2.34, "r²SCAN": 1.68}, "its_width_at_0_K_eV": {"HSE06": 0.4, "DD-r²SCAN": 0.39, "HISS": 0.46, "r²SCAN": 0.38}, "doubts_on_the_cross_section": "An attractive centre often captures much faster through its hydrogen-like states.", "direct_multiphonon_cross_section_at_300_K_cm²": {"HSE06": 6.9e-24, "HISS": "under 1e-24", "r²SCAN": 3.6e-22}, "in_HSE06": {"coupling_eV_per_u½Å": 0.069, "coupling_taken_at": "Fe_Ga–v_N(+2)", "Sommerfeld_factor_at_300_K": 22.0, "coefficient_at_300_K_cm³_per_s": 1.8e-16, "cross_section_cm²": {"150 K": "under 1e-24", "450 K": 7e-23}, "its_activation_energy_near_300_K_eV": 0.12}}, "hole_capture": {"reaction": "Fe_Ga–v_N(+2) + h⁺ → Fe_Ga–v_N(+3)", "centre": "repulsive", "energy_released_eV": {"HSE06": 0.25, "DD-r²SCAN": 0.48, "HISS": 0.51, "r²SCAN": -0.35}, "barrier_on_the_curves_eV": {"DD-r²SCAN": 0.05, "HISS": 0.03}, "Marcus's_barrier_eV": {"HSE06": 0.12, "DD-r²SCAN": 0.06, "HISS": 0.05, "r²SCAN": 0.42}, "absorbed_light_that_frees_the_carrier_eV": {"HSE06": 1.36, "DD-r²SCAN": 1.61, "HISS": 1.72, "r²SCAN": 0.69}, "doubts_on_the_cross_section": "The coupling along the line is very weak, as it is where symmetry forbids it, so other vibrations, or a band just past the edge, may carry the capture. A point charge overstates the repulsion of so heavy or weakly screened a carrier.", "direct_multiphonon_cross_section_at_300_K_cm²": {"HSE06": 7.7e-23, "DD-r²SCAN": 1.6e-21, "HISS": 2.7e-21, "r²SCAN": "under 1e-24"}, "its_range_among_the_hybrids_in_decades": 1.5, "in_HSE06": {"coupling_eV_per_u½Å": 0.0013, "coupling_taken_at": "Fe_Ga–v_N(+3)", "Sommerfeld_factor_at_300_K": 7.2e-05, "coefficient_at_300_K_cm³_per_s": 7.7e-16, "cross_section_cm²": {"150 K": "under 1e-24", "450 K": 8.8e-22}, "its_activation_energy_near_300_K_eV": 0.18}}, "agreement_between_methods": {"the_level_lies": {"in the gap's lower half": "HSE06, DD-r²SCAN and HISS", "outside the gap": "r²SCAN"}, "the_lower_barrier_on_the_curves_is": {"the hole's": "HSE06, HISS and r²SCAN"}, "the_electron's_capture_is": {"inverted": "HSE06, DD-r²SCAN, HISS and r²SCAN"}, "the_hole's_capture_is": {"not inverted": "HSE06, DD-r²SCAN, HISS and r²SCAN"}, "range_of_λ_among_the_hybrids_as_percent_of_its_mean": 5}, "atoms_in_HSE06": {"orbital_that_takes_the_carrier": "By Löwdin's projections at x = 0.4 and one k-point, which can make like atoms differ, it has 50% on Fe1 (mostly d), 8% on Ga1 (mostly p), 8% on Ga2 (mostly p), 8% on Ga3 (mostly p) and 5% on N4 (mostly p), and 3% on the half of the atoms that is furthest from the defect.", "bonds_and_near_distances_that_change_most_Å_from_+3_to_+2": ["N4–Fe1 2.328 → 3.009", "Ga2–Fe1 4.127 → 3.569", "Ga1–Fe1 4.127 → 3.570", "Ga3–Fe1 4.126 → 3.572", "Ga4–Fe1 2.715 → 3.032", "Ga6–Fe1 2.716 → 3.032", "Ga5–Fe1 2.715 → 3.032", "N4–Ga7 2.081 → 1.967", "Ga5–N4 1.988 → 1.950"], "shortest_distances_between_a_vacancy's_neighbours_Å": ["Ga–Ga 3.87 → 3.69 (3.18 in the perfect crystal)", "Ga–Ga 3.87 → 3.69 (3.18 in the perfect crystal)", "Ga–Ga 3.87 → 3.69 (3.18 in the perfect crystal)", "Ga–Fe 4.13 → 3.57 (3.18 in the perfect crystal)", "Ga–Fe 4.13 → 3.57 (3.18 in the perfect crystal)", "Ga–Fe 4.13 → 3.57 (3.18 in the perfect crystal)"], "columns": "atom | place at x = 0, in Å from the defect's middle | move to x = 1, in Å | moments at x = 0 and 1, in μB | Bader charges likewise", "nearest_atoms": ["Fe1 | 0.00 0.00 -1.35 | 0.00 0.00 0.55 | 3.99 3.75 | 1.54 1.23", "N1 | 1.64 -0.95 -1.25 | -0.02 0.01 0.03 | 0.18 0.13 | -1.66 -1.67", "N2 | 0.00 1.90 -1.25 | 0.00 -0.02 0.03 | 0.18 0.13 | -1.66 -1.67", "N3 | -1.64 -0.95 -1.25 | 0.02 0.01 0.03 | 0.18 0.13 | -1.66 -1.67", "N4 | 0.00 0.00 -3.68 | 0.00 0.00 -0.13 | 0.11 0.01 | -1.69 -1.68", "Ga1 | 0.00 2.23 2.12 | 0.00 -0.10 -0.06 | 0.00 -0.07 | 1.59 1.53", "Ga2 | 1.94 -1.12 2.12 | -0.09 0.05 -0.06 | 0.00 -0.07 | 1.59 1.53", "Ga3 | -1.94 -1.12 2.11 | 0.09 0.05 -0.05 | 0.00 -0.07 | 1.59 1.53", "Ga4 | -1.68 -0.97 -3.26 | 0.08 0.04 0.05 | 0.02 0.01 | 1.68 1.69", "Ga5 | 1.68 -0.97 -3.25 | -0.08 0.04 0.05 | 0.02 0.01 | 1.68 1.69", "Ga6 | 0.00 1.94 -3.25 | 0.00 -0.09 0.05 | 0.02 0.01 | 1.68 1.69", "Ga7 | 0.00 0.00 -5.76 | 0.00 0.00 -0.02 | 0.02 0.00 | 1.69 1.69"]}, "curves_in_HSE06": {"columns": "x | Q in u½Å | the cell's energy in eV above its own minimum, of Fe_Ga–v_N(+3) | of Fe_Ga–v_N(+2). Brackets mark a point that the curve leaves out, as one charge's electrons are changing their state there or before it, and a dash one that wasn't obtained.", "points": ["-1.03 | -4.92 | 2.696 | –", "-0.85 | -4.06 | 1.483 | (3.578)", "-0.63 | -3.04 | 0.666 | 2.551", "-0.42 | -1.99 | 0.233 | 1.859", "0.00 | 0.00 | 0.000 | 0.966", "0.20 | 0.96 | 0.035 | 0.634", "0.40 | 1.92 | 0.123 | 0.367", "0.60 | 2.88 | 0.250 | 0.168", "0.80 | 3.83 | 0.409 | 0.043", "1.00 | 4.79 | 0.604 | 0.000", "1.36 | 6.52 | 1.095 | 0.161", "1.69 | 8.09 | (1.647) | 0.624", "2.01 | 9.62 | – | 1.412", "2.34 | 11.22 | – | 2.597"]}, "host_crystal": {"primitive_cell_Å": ["3.1839 0.0000 0.0000", "-1.5920 2.7574 0.0000", "0.0000 0.0000 5.1846"], "supercell_matrix": [[3, -1, 1], [-2, -3, 2], [1, -2, -2]], "nearest_image_Å": 12.6, "means_over_directions_in_r²SCAN": {"optical_permittivity": 5.43, "static_permittivity": 9.95, "mean_longitudinal_optical_phonon_meV": 91}, "masses_of_one_band_and_valley_in_HSE06": {"electron": {"density_of_states": 0.2, "harmonic_mean": 0.2}, "hole": {"density_of_states": 1.4, "harmonic_mean": 0.51}}}, "notes_on_the_results": {"notes_with_values_in_HSE06_unless_they_name_another_method": ["This Fe_Ga–v_N(+2) lies 0.09 eV above the lowest that was found at that charge, and so is metastable. The level between the two charges' lowest states is at 0.16 eV from the valence band's edge.", "In HSE06 and DD-r²SCAN the carrier moves to other atoms on the way to the conduction band, and the curves follow it. Its first orbital might give a lower barrier.", "In r²SCAN the level lies outside the gap, so one of the two charges would give up its carrier to a band."]}, "run_times": ["HSE06 relaxation and search for lower electronic states in our DFT code, 4 runs (155 atoms): 29 to 48 s each on one H100.", "HSE06 in our DFT code: both charges' relaxations, the points of both curves, and the searches for lower electronic states (155 atoms): 222 s on one H100.", "HSE06 relaxation of the perfect supercell, and band edges in the primitive cell, in our DFT code (156 atoms): 19 s on one H200.", "HSE06 electron–phonon couplings with the band edges in our DFT code (155 atoms): 154 s on one H100.", "DD-r²SCAN in our DFT code: both charges' relaxations, the points of both curves, and the searches for lower electronic states (155 atoms): 276 s on one H100.", "DD-r²SCAN relaxation of the perfect supercell, and band edges in the primitive cell, in our DFT code (156 atoms): 17 s on one H200.", "HISS in our DFT code: both charges' relaxations, the points of both curves, and the searches for lower electronic states (155 atoms): 269 s on one H100.", "HISS relaxation of the perfect supercell, and band edges in the primitive cell, in our DFT code (156 atoms): 28 s on one H200.", "r²SCAN in our DFT code: both charges' relaxations, the points of both curves, and the searches for lower electronic states (155 atoms): 1,476 s on 32 vCPUs (AMD EPYC 9755).", "r²SCAN relaxation of the perfect supercell, and band edges in the primitive cell, in our DFT code (156 atoms): 12 s on one H200."]}